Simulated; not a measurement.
{"formula": "Na3TiP3O9N", "space_group": "P1", "property": "magnetic ground state among collinear orders", "method": {"name": "r²SCAN+U (U = 1.4 eV on Ti)", "program": "dft", "known_error": "On oxides and halides with a U in our tests, it told rightly whether a magnet has a net moment or is an antiferromagnet in 158 of 184, missed measured ordered moments by 0.3 μB on average, and gave an order to 10 of 11 that really have none. Its competing phases and elements may have used any of our builds. Put on one zero, their energies agreed within 0.13 meV per atom in nine of ten, but about one magnetic run in fifty ended in another state."}, "notes": ["The moments are spins alone, and a site's is that within a sphere whose radius is about 0.4 of its atom's shortest bond.", "A label such as Ti1 counts that element's sites, in the structure's order.", "A U can give moments to a compound with one d electron that really has none, as it does the metal SrVO₃, and VO₂, whose ions really pair.", "With a U, an order of the d orbitals can distort a crystal far more than it really does."], "caution": "Some of these results are doubtful; see the notes after them.", "values": {"magnetic_order": "ferromagnetic", "kind_of_order_is_decided_in_this_method": false, "net_moment_μB_per_formula_unit": 1.0, "magnetisation_T": 0.054, "site_moments_μB": {"Ti1": 0.72, "Ti2": 0.72, "Ti3": 0.72, "Ti4": 0.71}}, "structure": {"cell": {"a": 9.471, "b": 9.537, "c": 9.575, "alpha": 89.87, "beta": 89.8, "gamma": 89.92}, "sites": [["Na", "1a", 0, 0, 0], ["Na", "1a", 0.0124, 0.4884, 0.4974], ["Na", "1a", 0.108, 0.6011, 0.1005], ["Na", "1a", 0.2058, 0.8002, 0.7988], ["Na", "1a", 0.3053, 0.2982, 0.1848], ["Na", "1a", 0.4023, 0.1006, 0.8837], ["Na", "1a", 0.4975, 0.9873, 0.4884], ["Na", "1a", 0.5097, 0.5021, 0.9897], ["Na", "1a", 0.6087, 0.3842, 0.3879], ["Na", "1a", 0.7059, 0.1874, 0.6834], ["Na", "1a", 0.8041, 0.6882, 0.3003], ["Na", "1a", 0.898, 0.8865, 0.5984], ["Ti", "1a", 0.0856, 0.0748, 0.4161], ["Ti", "1a", 0.424, 0.5747, 0.5721], ["Ti", "1a", 0.5865, 0.9143, 0.072], ["Ti", "1a", 0.9229, 0.4139, 0.9138], ["P", "1a", 0.092, 0.157, 0.7427], ["P", "1a", 0.1675, 0.747, 0.4027], ["P", "1a", 0.2516, 0.4051, 0.824], ["P", "1a", 0.2568, 0.9062, 0.1576], ["P", "1a", 0.3402, 0.2455, 0.5798], ["P", "1a", 0.4161, 0.6584, 0.2451], ["P", "1a", 0.5899, 0.8272, 0.744], ["P", "1a", 0.6704, 0.2418, 0.0821], ["P", "1a", 0.7536, 0.5792, 0.6577], ["P", "1a", 0.7553, 0.078, 0.3271], ["P", "1a", 0.8383, 0.741, 0.9024], ["P", "1a", 0.9178, 0.3253, 0.2415], ["O", "1a", 0.0005, 0.3663, 0.1113], ["O", "1a", 0.0098, 0.1147, 0.6123], ["O", "1a", 0.0229, 0.2615, 0.3467], ["O", "1a", 0.0482, 0.6865, 0.3191], ["O", "1a", 0.1175, 0.4823, 0.8701], ["O", "1a", 0.1284, 0.8808, 0.4826], ["O", "1a", 0.1543, 0.0136, 0.2183], ["O", "1a", 0.1789, 0.0405, 0.8051], ["O", "1a", 0.1914, 0.8235, 0.041], ["O", "1a", 0.2261, 0.6406, 0.5065], ["O", "1a", 0.2821, 0.1375, 0.4767], ["O", "1a", 0.3237, 0.3271, 0.9401], ["O", "1a", 0.332, 0.5411, 0.1819], ["O", "1a", 0.3507, 0.5152, 0.7588], ["O", "1a", 0.3757, 0.3778, 0.4981], ["O", "1a", 0.3922, 0.9833, 0.1146], ["O", "1a", 0.4595, 0.1849, 0.664], ["O", "1a", 0.4828, 0.7694, 0.6392], ["O", "1a", 0.4943, 0.6169, 0.3792], ["O", "1a", 0.5096, 0.8658, 0.8765], ["O", "1a", 0.5241, 0.7172, 0.1418], ["O", "1a", 0.5524, 0.3089, 0.1634], ["O", "1a", 0.6207, 0.5005, 0.6138], ["O", "1a", 0.6275, 0.1123, 0.9996], ["O", "1a", 0.6507, 0.9718, 0.2669], ["O", "1a", 0.6749, 0.9443, 0.6802], ["O", "1a", 0.6887, 0.1617, 0.443], ["O", "1a", 0.7353, 0.3474, 0.9781], ["O", "1a", 0.7738, 0.8465, 0.0063], ["O", "1a", 0.8213, 0.6626, 0.5419], ["O", "1a", 0.8352, 0.4422, 0.3081], ["O", "1a", 0.8565, 0.4712, 0.7186], ["O", "1a", 0.8809, 0.6112, 0.9856], ["O", "1a", 0.8886, 0.999, 0.3673], ["O", "1a", 0.9567, 0.8071, 0.8211], ["O", "1a", 0.9883, 0.2171, 0.8496], ["N", "1a", 0.2041, 0.2917, 0.6933], ["N", "1a", 0.3035, 0.7932, 0.291], ["N", "1a", 0.7044, 0.6922, 0.7906], ["N", "1a", 0.8036, 0.1924, 0.1939]], "relaxed_in": "r²SCAN+U (U = 1.4 eV on Ti)", "starting_structure": "a measured one from the Crystallography Open Database"}, "ground_state": {"method": "r²SCAN+U", "program": "dft", "energy_above_hull_meV_per_atom": 0}, "notes_on_the_results": {"notes": ["The lowest orders that were compared lie within 1 meV per magnetic atom of each other, so in this method the crystal would order only below about 10 K, if at all, unless other pairs of spins couple more strongly.", "The crystal's relaxation began in space group P2_13 with 68 atoms in the primitive cell, and didn't keep that symmetry.", "The magnetic order is undecided, since the lowest states are too close to rank with confidence. One of them has opposed spins and no net moment, and the values are for another.", "This is the lowest state found from 34 collinear starts. With the full k-points, and relaxed only where that promised a gain, the best other state, in which the share of pairs that are opposed is half of Ti3–Ti4 at 5.93 Å, all of Ti2–Ti4 at 5.96 Å and none of Ti2–Ti3 at 5.99 Å, lies within 0.1 meV per Ti of it. The gap depends on the order: in r²SCAN+U and on the same k-points, another state, with opposed spins and no net moment, has a gap that is 0.05 eV wider.", "The electrons with a U may settle in several states, and this is the lowest that a search found in this cell. The orbitals with a U have less symmetry than the starting structure, and the atoms were free to follow."]}}